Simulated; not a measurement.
{"formula": "FrPaO3", "space_group": "Pm-3m", "property": "relaxed structure and formation energy", "method": {"name": "r²SCAN", "program": "dft", "known_error": "On compounds of Pa to Cm in our tests, with or without rVV10, it missed over 50 measured formation enthalpies by 0.07 to 0.08 eV per atom and 147 volumes by 2.2% on average."}, "notes": ["A learned potential took the relaxation's first steps, and DFT finished it. No distortion of lower symmetry was looked for, except any that an order of spins or orbitals brings, so the crystal may be unstable against one.", "The values with spin–orbit coupling rest on a further run, with no atom moved. All the others leave it out. With Pa to Cm we haven't tested the coupling's effect on the formation energy against measurement, and it can differ much between functionals and between programs.", "The hull is built from a list of measured and predicted phases of these elements, in the same method. Most of those were relaxed by a learned potential and then loosely by DFT, which in a few left the potential's cell as it was.", "Our list of phases has no other structure of this formula, so none was compared.", "Nearly all the compounds of Fr from which the hull is built are copies of like elements' compounds, so a missing competing phase is likelier than usual.", "Few compounds of Pa have been made, so a missing competing phase is likelier than usual.", "Francium and protactinium have no stable isotopes, so this crystal is radioactive.", "Where empty 5f levels set the gap, that in r²SCAN can be far narrower than a hybrid functional's, and we haven't tested it against measurement.", "With spin–orbit coupling a gap in r²SCAN is usually too narrow, so it needn't be nearer the real one than the gap without."], "values": {"formation_energy_eV_per_atom": -3.208, "energy_above_hull_meV_per_atom": 0, "band_gap_eV": 3.0, "gap_is_direct": false, "least_direct_gap_eV": 3.1, "density_g_per_cm3": 9.41, "volume_Å3_per_atom": 17.73, "magnetic_order": "none", "formation_energy_with_spin_orbit_eV_per_atom": -3.227, "band_gap_with_spin_orbit_eV": 2.28, "least_direct_gap_with_spin_orbit_eV": 2.6, "dimensions_of_bonding": 3, "is_polar": false, "nearest_neighbours_Å": {"Pa–O": 2.23, "Fr–O": 3.15}, "neighbours": {"Fr": "12 O at 3.15 Å [FrO₁₂ cuboctahedron]", "Pa": "6 O at 2.23 Å [PaO₆ octahedron]", "O": "2 Pa at 2.23 Å (180° apart) and 4 Fr at 3.15 Å"}, "shortest_distances_of_other_pairs_Å": {"Fr–Pa": 3.86}, "lowest_mixture_of_other_formulas": [{"formula": "Fr4Pa3O10", "space_group": "I4/mmm", "share_of_atoms": 0.68, "formation_energy_eV_per_atom": -2.954, "structure_is_by_analogy": true}, {"formula": "Pa2O5", "space_group": "R-3m", "share_of_atoms": 0.28, "formation_energy_eV_per_atom": -3.848, "structure_is_from": "our own calculations"}, {"formula": "Fr", "share_of_atoms": 0.04}], "energy_above_that_mixture_meV_per_atom": -122}, "structure": {"cell": {"a": 4.459}, "sites": [["Fr", "1a", 0, 0, 0], ["Pa", "1b", 0.5, 0.5, 0.5], ["O", "3c", 0, 0.5, 0.5]], "relaxed_in": "r²SCAN", "before_relaxation": {"source": "a guess, made by putting other elements into another crystal's structure, with its cell estimated from like compounds, by learned potentials and a fit to DFT's volumes", "space_group": "Pm-3m", "cell": {"a": 4.492}, "sites": [["Fr", "1a", 0, 0, 0], ["Pa", "1b", 0.5, 0.5, 0.5], ["O", "3c", 0, 0.5, 0.5]]}}, "notes_on_the_results": {"notes": ["Through its 6 O, Pa shares corners with 6 Pa (Pa–O–Pa 180°). That count leaves out Fr.", "The formation energy is relative to bcc Fr (a calculated form, as the solid has never been made), tetragonal Pa and O₂ molecules.", "The relaxed crystal is itself among the listed phases, one built by analogy with a form of CsPaO₃.", "No moments survive from a start with parallel spins.", "The band gap is indirect, from Γ to R. The least direct gap lies at Γ."]}, "run_times": {"relaxation_and_ground_state": ["The learned potential PET-MAD, first guess at the structure, which DFT may not use (5 atoms): 9 s on 4 vCPUs (AMD EPYC).", "r²SCAN single point, 3 runs (5 atoms): from 4 s (5×5×5 k-mesh) to 17 s (5×5×5 k-mesh, spin-polarised) on 4 vCPUs (Intel Xeon), summing to 33 s.", "r²SCAN relaxation (5 atoms, 5×5×5 k-mesh, 5 steps): 12 s on 4 vCPUs (Intel Xeon).", "r²SCAN single point with band energies, 2 runs (5 atoms, 5×5×5 k-mesh): 5 s (bands at 16 k-points) and 6 s (bands at 52 k-points) on 4 vCPUs (Intel Xeon).", "r²SCAN+SOC single point with band energies (5 atoms, 5×5×5 k-mesh, bands at 9 k-points): 17 s on 4 vCPUs (Intel Xeon).", "r²SCAN+SOC single point with band energies (5 atoms, 5×5×5 k-mesh, with a search for the band edges over many further k-points): 9 s on 16 vCPUs (AMD EPYC).", "Together these used 7.9 vCPU-minutes."]}}